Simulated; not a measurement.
{"formula": "La4NiGe3", "space_group": "Pmm2", "property": "band gap", "method": {"name": "HSE06, without phonons or spin–orbit coupling", "program": "dft", "known_error": "In our tests HSE06 closed several narrow gaps, of up to 0.3 eV, and an optical one of 0.75 eV. A zero can also be false where the real crystal has a lower symmetry."}, "caution": "The crystal's structure or ground state is in some doubt; see the notes after the results.", "structure": {"cell": {"a": 4.195, "b": 4.447, "c": 11.256}, "sites": [["La", "1a", 0, 0, 0], ["La", "1b", 0, 0.5, 0.4866], ["La", "1c", 0.5, 0, 0.7107], ["La", "1d", 0.5, 0.5, 0.2181], ["Ni", "1a", 0, 0, 0.2947], ["Ge", "1b", 0, 0.5, 0.7781], ["Ge", "1c", 0.5, 0, 0.4139], ["Ge", "1d", 0.5, 0.5, 0.9297]], "relaxed_in": "r²SCAN", "starting_structure": "a calculated one from the Alexandria database"}, "values": {"band_gap_eV": 0.0}, "ground_state": {"method": "r²SCAN", "program": "dft", "energy_above_hull_meV_per_atom": 128, "band_gap_eV": 0.0, "magnetic_order": "antiferromagnetic", "kind_of_order_is_decided_in_this_method": false}, "notes_on_the_results": {"notes": ["The remaining notes are on the crystal's structure and ground state.", "The magnetic order is undecided, since the lowest states are too close to rank with confidence. DFT often gives a metal weak moments that the real one lacks, so this one's may not be real."]}, "run_times": {"this_property": ["HSE06 single point with band energies (16 atoms, 42 k-points, bands at 16 k-points, spin-polarised): 2.4 min on 32 vCPUs (AMD EPYC)."]}}